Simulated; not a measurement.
{"material": "amorphous SiO₂/largely crystalline HfO₂ with an oxide layer of 75% Gd and 25% Ra", "family": "dipole layers between amorphous silica and largely crystalline hafnia", "design": {"dopant": "Gd", "codopant": "Ra", "share": 25}, "added_cations_1e14_per_cm2": {"Gd": 5.44, "Ra": 1.81}, "method": "Learned potentials made this structure. NEP89 quenched the two films, and PET-MAD relaxed them, and then, with every mass set to 25 u, melted the middle of the stack at 5000 K, held it at 3200 K for 4.5 ps, cooled it to 1400 K in 9 ps and then to 100 K, and relaxed it. r²SCAN in VASP at 420 eV (PAW, Γ point, dipole correction) then relaxed it for up to 12 steps, towards 0.12 eV/Å. Atoms tagged 0 stayed where the potentials put them, and those tagged 2 moved as one body. A threshold shift is the vacuum step of a blank, which is the same stack with a layer of HfO₂, less this stack's. The learned potential is poor for open 4f shells, so it melted Y in place of Gd, and only the DFT relaxation tells the two apart. There Gd is trivalent, with its 4f electrons held in the core, so their levels are left out of the gap. Our DFT code has no PAW file of Eu, Gd or Yb with 4f in the core, so VASP calculated these cells. The undoped ones are our DFT code's.", "check_against_measurements": "This method missed its check: for six elements, differences between mean shifts were 0.32 V off, where 0.25 was allowed and predicting no change gives 0.44. That supports a large change's direction, and not its size. The other quantities are unchecked. Measured with Gd alone, in other stacks: about −0.35 V from a cap of unknown dose, though +0.11 V without the gate's silicon overlayer (Caraveo-Frescas et al., Applied Physics Letters, 2012). No measured shift was compared for Ra.", "limits": "There is no silicon channel, gate metal or fixed charge, and the layer was put at the interface by hand. The potentials have no explicit long-range electrostatics. PET-MAD's energies favour large dipoles more than r²SCAN's do, so it probably exaggerates differences between layers. The slab's free faces can set its gap. The melt's height is fixed by an assumed volume for each oxide, which the added thickness mostly repeats.", "note": "This is one small glass. Its step scatters from glass to glass by 0.6 to 1.2 V, depending on the layer, so only the mean of many is a prediction. A state's shares are of its weight inside VASP's PAW spheres, and another division would give other shares.", "zero_of_the_shifts": "The blank only adds HfO₂ to HfO₂, which should shift nothing, yet its vacuum step lies 0.26 ± 0.05 V from that of the stack with no layer, for an unknown cause. So the zero of these shifts is unsure by about that much, and those from the blank were mostly more negative than the measured ones.", "threshold_shift_of_all_cells_V": {"mean": -0.665, "standard_error": 0.073, "cells": 128, "mean_from_the_stack_with_no_layer": -0.4}, "r2SCAN": {"vacuum_step_hafnia_less_silica_eV": -0.315, "slab_gap_eV": 4.248, "highest_filled_state_shares": {"O": 0.92, "Si": 0.0, "Hf": 0.07, "Gd": 0.0, "Ra": 0.0}, "lowest_empty_state_shares": {"O": 0.29, "Si": 0.11, "Hf": 0.36, "Gd": 0.22, "Ra": 0.01}, "threshold_shift_V": -1.21, "largest_force_left_eV_per_angstrom": 0.355, "dopants": {"Gd": {"effective_coordination_number": 5.16, "oxygen_bond_angstrom": 2.278, "share_of_its_oxygens_on_Si": 0.71, "share_of_its_oxygens_on_Hf": 0.32}, "Ra": {"effective_coordination_number": 5.67, "oxygen_bond_angstrom": 2.801, "share_of_its_oxygens_on_Si": 0.42, "share_of_its_oxygens_on_Hf": 0.67}}, "Si_O_Si_bridges": 39, "oxygens_on_one_Si": 18, "O_O_bonds": 0}, "structure_from_the_learned_potentials": {"cell_angstrom": [10.5, 10.5, 29.0], "elements": "O Si Si O O O Si O O O O Si O Si Si O Si Si O O O Si Si O O O O O O O O O Si O O O Si Si O O O Si O O O O Si O Si O Si O O O O Si O O Si Si O O Si Si O O Si O Si O O O Hf O O Hf O O Hf O O O Hf Hf Hf O O Hf O O Hf O O Hf O O O Hf O O O O O O Hf Hf O O O O O O O O O O O Hf Hf O O O O O O Hf Hf O O Hf O O Hf Hf Hf O O O O Hf O Hf Hf Hf Gd O O Gd O O Gd O Gd Ra O Ra O O O O Gd Gd O", "tags": "1101111001111010111110111011011110010100000000110000011001111100100100001221221122211221221112221111111221112112122212211121221222112222211112211111111111111111111", "positions_angstrom": [[1.724, 2.882, 9.585], [1.745, 8.111, 9.235], [0.545, 3.571, 8.656], [9.745, 7.187, 15.279], [10.282, 4.077, 10.093], [7.19, 2.786, 11.978], [5.72, 2.327, 11.517], [4.433, 6.752, 5.069], [5.133, 9.379, 5.565], [9.98, 0.593, 10.485], [4.8, 5.506, 9.357], [9.37, 7.582, 10.485], [6.748, 8.957, 12.692], [8.955, 9.348, 6.706], [5.641, 9.732, 11.796], [5.259, 4.156, 5.125], [9.665, 8.786, 15.089], [6.667, 8.774, 14.336], [7.017, 2.908, 16.729], [5.412, 1.836, 9.955], [6.081, 4.65, 15.057], [8.358, 6.497, 7.959], [2.728, 8.916, 11.811], [4.914, 6.06, 13.144], [5.463, 0.801, 12.284], [4.256, 7.725, 7.506], [8.838, 6.428, 9.473], [9.249, 6.802, 11.88], [6.817, 6.023, 7.883], [4.528, 3.338, 11.882], [5.579, 9.772, 14.994], [6.368, 7.266, 14.902], [6.012, 0.528, 9.228], [9.848, 2.943, 7.682], [9.446, 10.3, 7.92], [2.222, 7.457, 12.261], [4.066, 5.213, 5.503], [1.102, 3.472, 11.005], [5.896, 3.523, 7.535], [5.955, 1.586, 5.61], [10.474, 4.151, 5.392], [6.244, 3.152, 5.989], [1.408, 8.662, 7.743], [2.59, 8.597, 5.502], [10.284, 9.016, 5.78], [8.441, 7.936, 7.279], [5.253, 6.037, 14.695], [0.724, 2.432, 12.146], [6.064, 0.06, 6.223], [7.864, 3.404, 5.803], [1.165, 8.214, 6.209], [2.559, 4.74, 5.055], [1.379, 4.453, 7.559], [7.598, 0.754, 9.26], [1.762, 4.684, 11.812], [1.242, 4.994, 6.007], [0.971, 6.608, 6.038], [2.541, 6.647, 9.162], [5.708, 3.261, 15.841], [8.964, 10.422, 9.481], [5.751, 9.713, 10.192], [7.01, 4.335, 9.846], [9.262, 3.897, 6.467], [3.867, 6.323, 8.296], [2.664, 9.058, 10.158], [5.434, 0.229, 7.723], [4.122, 8.143, 5.908], [0.404, 7.856, 10.066], [6.134, 4.733, 8.597], [9.126, 5.378, 7.109], [7.634, 10.082, 6.066], [3.843, 5.244, 7.102], [3.898, 2.248, 18.415], [5.554, 7.823, 22.128], [5.553, 0.046, 21.934], [0.781, 3.371, 14.069], [9.053, 7.823, 22.126], [7.305, 5.337, 23.889], [9.235, 9.471, 18.328], [7.209, 6.61, 20.336], [9.056, 0.046, 21.935], [0.303, 2.896, 23.939], [9.054, 4.044, 23.516], [9.072, 5.69, 19.801], [1.201, 1.077, 15.979], [3.803, 5.337, 23.889], [9.052, 2.572, 22.126], [2.486, 4.662, 16.491], [3.803, 8.145, 23.941], [7.303, 2.895, 23.945], [8.891, 2.414, 19.543], [0.219, 1.584, 20.268], [5.965, 6.032, 18.081], [9.055, 9.293, 23.518], [0.304, 8.145, 23.941], [0.304, 0.088, 23.892], [10.328, 1.506, 14.508], [1.675, 0.354, 19.785], [2.124, 1.068, 17.939], [2.527, 10.219, 15.501], [8.89, 7.204, 18.42], [7.482, 9.11, 17.213], [9.937, 4.112, 18.914], [0.302, 5.338, 23.889], [2.054, 4.043, 23.516], [6.805, 7.777, 18.599], [4.882, 3.344, 19.622], [2.413, 2.141, 14.575], [7.303, 0.086, 23.892], [5.133, 8.787, 19.081], [1.943, 6.121, 17.74], [9.055, 5.297, 21.932], [2.456, 3.75, 18.54], [2.054, 0.046, 21.935], [5.554, 5.297, 21.933], [5.554, 2.572, 22.129], [7.256, 1.477, 20.322], [5.554, 4.044, 23.516], [7.303, 6.708, 22.416], [0.621, 9.376, 19.122], [7.643, 9.408, 19.71], [0.409, 6.37, 20.304], [2.054, 2.572, 22.127], [9.725, 4.528, 13.441], [3.804, 2.896, 23.942], [3.803, 1.457, 22.418], [5.755, 5.048, 19.813], [7.304, 8.145, 23.943], [2.053, 5.297, 21.933], [2.054, 9.293, 23.517], [7.614, 4.113, 19.741], [3.819, 6.138, 20.163], [0.303, 6.707, 22.415], [5.554, 9.294, 23.518], [0.302, 1.457, 22.416], [2.053, 7.824, 22.125], [3.804, 0.087, 23.893], [8.887, 1.001, 18.089], [4.272, 3.453, 16.676], [2.075, 5.372, 19.647], [8.136, 9.378, 14.77], [7.303, 1.458, 22.418], [3.803, 6.708, 22.415], [5.883, 0.005, 19.822], [0.448, 6.636, 13.375], [0.888, 3.257, 16.224], [3.72, 0.934, 20.126], [3.815, 5.336, 11.577], [2.155, 10.277, 12.464], [5.492, 1.908, 14.99], [0.068, 0.357, 12.546], [3.979, 6.089, 15.703], [6.945, 0.645, 16.368], [8.821, 4.919, 16.295], [4.291, 9.0, 12.282], [3.349, 8.334, 17.091], [1.627, 5.158, 14.69], [10.234, 9.688, 16.365], [5.419, 0.862, 17.996], [8.573, 8.949, 10.167], [3.87, 0.642, 14.033], [8.41, 4.473, 11.463], [10.485, 8.973, 13.699]]}, "structure_after_r2SCAN": {"cell_angstrom": [10.5, 10.5, 29.0], "elements": "O Si Si O O O Si O O O O Si O Si Si O Si Si O O O Si Si O O O O O O O O O Si O O O Si Si O O O Si O O O O Si O Si O Si O O O O Si O O Si Si O O Si Si O O Si O Si O O O Hf O O Hf O O Hf O O O Hf Hf Hf O O Hf O O Hf O O Hf O O O Hf O O O O O O Hf Hf O O O O O O O O O O O Hf Hf O O O O O O Hf Hf O O Hf O O Hf Hf Hf O O O O Hf O Hf Hf Hf Gd O O Gd O O Gd O Gd Ra O Ra O O O O Gd Gd O", "tags": "1101111001111010111110111011011110010100000000110000011001111100100100001221221122211221221112221111111221112112122212211121221222112222211112211111111111111111111", "positions_angstrom": [[1.651, 2.873, 9.664], [1.731, 8.135, 9.239], [0.545, 3.571, 8.656], [9.66, 7.464, 15.363], [10.297, 4.265, 9.996], [7.235, 2.788, 11.964], [5.741, 2.411, 11.497], [4.433, 6.752, 5.069], [5.133, 9.379, 5.565], [9.956, 0.755, 10.407], [4.804, 5.507, 9.34], [9.34, 7.654, 10.482], [6.598, 9.023, 12.696], [8.955, 9.348, 6.706], [5.532, 9.845, 11.808], [5.259, 4.156, 5.125], [9.561, 9.048, 15.119], [6.564, 8.929, 14.347], [6.855, 3.155, 16.61], [5.404, 1.904, 9.937], [5.903, 4.834, 14.908], [8.358, 6.497, 7.959], [2.575, 9.099, 11.786], [4.773, 6.376, 13.106], [5.441, 0.918, 12.266], [4.256, 7.725, 7.506], [8.77, 6.499, 9.491], [9.208, 6.922, 11.891], [6.817, 6.023, 7.883], [4.6, 3.481, 11.867], [5.467, 9.911, 15.006], [6.33, 7.405, 14.906], [5.974, 0.569, 9.23], [9.848, 2.943, 7.682], [9.446, 10.3, 7.92], [2.076, 7.65, 12.256], [4.066, 5.213, 5.503], [0.994, 3.593, 11.014], [5.896, 3.523, 7.535], [5.955, 1.586, 5.61], [10.474, 4.151, 5.392], [6.244, 3.152, 5.989], [1.408, 8.662, 7.743], [2.59, 8.597, 5.502], [10.284, 9.016, 5.78], [8.441, 7.936, 7.279], [5.129, 6.264, 14.652], [0.255, 2.744, 12.146], [6.064, 0.06, 6.223], [7.864, 3.404, 5.803], [1.165, 8.214, 6.209], [2.559, 4.74, 5.055], [1.379, 4.453, 7.559], [7.56, 0.777, 9.217], [1.748, 4.731, 11.832], [1.242, 4.994, 6.007], [0.971, 6.608, 6.038], [2.566, 6.681, 9.193], [5.55, 3.451, 15.703], [8.952, 10.502, 9.46], [5.678, 9.774, 10.206], [7.021, 4.35, 9.844], [9.262, 3.897, 6.467], [3.867, 6.323, 8.296], [2.612, 9.145, 10.126], [5.434, 0.229, 7.723], [4.122, 8.143, 5.908], [0.369, 7.855, 10.012], [6.134, 4.733, 8.597], [9.126, 5.378, 7.109], [7.634, 10.082, 6.066], [3.843, 5.244, 7.102], [3.85, 2.529, 18.346], [5.523, 8.134, 22.041], [5.522, 0.357, 21.847], [0.61, 3.589, 14.143], [9.023, 8.134, 22.039], [7.275, 5.648, 23.802], [9.185, 9.778, 18.328], [7.176, 6.924, 20.27], [9.025, 0.357, 21.848], [0.272, 3.207, 23.852], [9.023, 4.355, 23.429], [9.049, 6.0, 19.73], [1.091, 1.287, 15.961], [3.772, 5.648, 23.802], [9.021, 2.883, 22.039], [2.408, 4.934, 16.477], [3.772, 8.456, 23.854], [7.272, 3.206, 23.857], [8.868, 2.733, 19.488], [0.192, 1.898, 20.198], [5.975, 6.351, 18.003], [9.024, 9.604, 23.431], [0.274, 8.456, 23.854], [0.274, 0.398, 23.804], [10.129, 1.739, 14.583], [1.638, 0.665, 19.719], [2.1, 1.326, 17.88], [2.398, 10.422, 15.484], [8.856, 7.547, 18.409], [7.462, 9.385, 17.172], [9.891, 4.418, 18.845], [0.272, 5.648, 23.802], [2.024, 4.354, 23.429], [6.766, 8.1, 18.576], [4.897, 3.659, 19.459], [2.182, 2.26, 14.358], [7.273, 0.397, 23.804], [5.11, 9.108, 19.06], [1.912, 6.399, 17.717], [9.025, 5.608, 21.845], [2.43, 4.034, 18.526], [2.024, 0.357, 21.847], [5.524, 5.608, 21.846], [5.524, 2.883, 22.042], [7.228, 1.792, 20.252], [5.524, 4.354, 23.429], [7.272, 7.019, 22.328], [0.573, 9.699, 19.085], [7.597, 9.742, 19.653], [0.374, 6.666, 20.243], [2.024, 2.882, 22.039], [9.567, 4.79, 13.589], [3.773, 3.207, 23.855], [3.773, 1.768, 22.33], [5.732, 5.356, 19.736], [7.274, 8.456, 23.856], [2.022, 5.608, 21.846], [2.023, 9.604, 23.43], [7.577, 4.434, 19.676], [3.79, 6.434, 20.099], [0.272, 7.018, 22.328], [5.524, 9.604, 23.431], [0.272, 1.768, 22.329], [2.023, 8.134, 22.038], [3.773, 0.398, 23.805], [8.856, 1.314, 18.056], [4.12, 3.643, 16.539], [2.044, 5.671, 19.592], [8.034, 9.586, 14.711], [7.272, 1.768, 22.33], [3.772, 7.019, 22.328], [5.837, 0.339, 19.75], [0.335, 6.859, 13.477], [0.909, 3.432, 16.217], [3.69, 1.28, 20.071], [3.78, 5.446, 11.548], [1.935, 10.47, 12.348], [5.363, 2.094, 14.862], [-0.168, 0.586, 12.574], [3.888, 6.324, 15.688], [6.905, 0.904, 16.266], [8.446, 5.322, 16.265], [4.118, 9.258, 12.32], [3.309, 8.605, 17.11], [1.54, 5.346, 14.685], [10.112, 9.998, 16.352], [5.369, 1.154, 17.929], [8.589, 9.055, 10.203], [3.724, 0.784, 13.974], [8.456, 4.504, 11.509], [10.408, 9.201, 13.743]]}, "run_times": ["melt and quench of 2 cells with the learned potential PET-MAD, 64 runs (163 atoms): 2,218 to 5,334 s each on 4 vCPUs (AMD EPYC, Intel Xeon).", "r²SCAN relaxation in VASP, 128 runs (163 atoms): 1,166 to 4,806 s each on 16 vCPUs (AMD EPYC, Intel Xeon).", "HSE06 single point in VASP, 4 runs (163 atoms): 1,309 to 2,585 s each on 16 vCPUs (AMD EPYC, Intel Xeon)."]}